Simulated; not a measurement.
{"formula": "Fe3SnGe2", "space_group": "P6/mmm", "property": "electric field gradients and quadrupole couplings", "method": {"name": "r²SCAN", "program": "dft", "known_error": "In our tests on 74 crystals, none a known magnet or with a U, 83 quadrupole couplings lay typically 10% from the measured ones, but small ones can be far off, and in four salts with nearly degenerate d orbitals Fe's Mössbauer splittings were mostly 1.6 to 3 times too large."}, "notes": ["The gradients are for atoms at rest. Vzz is the tensor's principal value of largest size. A coupling is the size of eQVzz/h, for the isotope's tabulated quadrupole moment Q (Stone, IAEA, INDC(NDS)-0833, 2021).", "Spin–orbit coupling is left out, which can move the gradients at and beside Sn. In our tests it moved some heavy elements' by next to nothing, and Bi's in Bi₂Se₃ by over half.", "The gradients are those of the magnetic state, whose order, uneven filling of the orbitals or slight distortion can give a site a gradient or an asymmetry that the structure's symmetry forbids. Where it makes a site's atoms differ, the largest is given. An NQR line leaves out the hyperfine field of that order, which would split it.", "The remaining notes are on the crystal's structure and ground state.", "r²SCAN puts the magnetic metals Cr, Fe and Co too low in energy beside many of their compounds, so one that has been made can seem unstable, most of all where that element is among its competing phases. r²SCAN puts grey tin, the reference for Sn, about 0.1 eV per atom too far below white tin, the metal (against the real difference in Mehl et al., arXiv:2010.07168). So a metal's formation energy can be about 0.1 eV too high for each Sn atom, as our fit to measured intermetallics also finds, with a wide scatter. That changes its energy above the hull only where elemental Sn is a competing phase.", "r²SCAN can give a metal moments that are too large, or that the real one lacks, and can choose the wrong order."], "caution": "Some of these results are doubtful; see the notes after them.", "structure": {"cell": {"a": 5.203, "c": 4.011}, "sites": [["Fe", "3f", 0.5, 0, 0], ["Sn", "1a", 0, 0, 0], ["Ge", "2d", "1/3", "2/3", 0.5]], "relaxed_in": "r²SCAN", "starting_structure": "a calculated one from the Open Quantum Materials Database"}, "values": {"sites": {"Fe": {"Vzz_1e21_V_per_m2": -2.87, "asymmetry": 0.54}, "Sn": {"Vzz_1e21_V_per_m2": 47.6, "asymmetry": 0.0}, "Ge": {"Vzz_1e21_V_per_m2": -15.2, "asymmetry": 0.0, "Vzz_axis": "along c", "isotope": "73Ge", "quadrupole_coupling_size_MHz": 71.9, "highest_NQR_line_MHz": 12.0}}}, "ground_state": {"method": "r²SCAN", "program": "dft", "energy_above_hull_meV_per_atom": 95, "magnetic_order": "antiferromagnetic"}, "notes_on_the_results": {"notes": ["By Löwdin's projections, Ge's p orbital along the axis of Vzz holds 1.18 electrons, and the two across it 0.91 each on average. These counts move charge from anions to cations, so they compare only between sites with like neighbours, and to about 0.03 electron. In our tests such counts followed large changes of a gradient, but not always those of about 10%.", "At Fe and Sn, a coarser mesh of k-points may change the gradient by up to a quarter, or by 0.04 × 10²¹ V/m² where it is small."]}, "run_times": {"this_property": ["r²SCAN single point with electric field gradients, 2 runs (12 atoms, spin-polarised): 12 s (600 k-points) and 13 s (1,152 k-points) on 16 vCPUs (AMD EPYC).", "r²SCAN single point (12 atoms, 600 k-points, spin-polarised): 30 s on 16 vCPUs (Intel Xeon).", "Together these used 15 vCPU-minutes."]}}